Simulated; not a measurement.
{"formula": "K3Bi5(PO4)6", "space_group": "C2/c", "property": "orbital make-up of the electronic states", "method": {"name": "r²SCAN, with Löwdin's projections of the states", "program": "our DFT code", "known_error": "In our tests on 61 crystals, our DFT code and VASP agreed within 0.05 eV on a centre and 1 point on a share nine times in ten, but another choice of orbitals often changes a share by 10 to 60% of itself, and typically moves a centre by 0.1 eV, or by 0.3 for an early metal's d and 0.7 for a metal's p."}, "notes": ["Our DFT code projects the states on free atoms' orbitals, made orthogonal by Löwdin's method, and our own script averages over energy, so counts and shares are approximate.", "A shell's centre is the mean energy of the middle 80% of its filled states, over all its element's atoms, and its marks are the means around their 10% and 90% points. Its count includes its share of the bonds, so a formally empty shell has one too.", "What a shell has below the lowest energy that is counted, as in the 2s bands of N, O and F, is left out, so its count can be short.", "Energies are from the valence-band top, and states are counted down to −12 eV, or −17 for K 3p and Bi 6s. A shell may have gaps between its marks, so its centre is a mean and needn't be a level. Weight in a distant band can pull a mark far out, and the centre too.", "The shares of the highest filled and the lowest empty state are means over any states that are degenerate with them. Those within 0.3 eV can differ, since a flatter band nearby can outweigh that state.", "The rest of the states lies in shells that aren't named, such as most elements' outer s, or in no orbital, as between the atoms. Most metals' empty p shells aren't projected on, so their neighbours' counts and shares take in part of that weight.", "These states are calculated without spin–orbit coupling, which would split Bi 6p.", "The remaining notes are on the crystal's structure and ground state.", "With spin–orbit coupling a gap in r²SCAN is usually too narrow, so it needn't be nearer the real one than the gap without."], "caution": "The crystal's structure or ground state is in some doubt; see the notes after the results.", "structure": {"cell": {"a": 17.656, "b": 6.976, "c": 18.73, "beta": 113.51}, "sites": [["K", "4e", 0, 0.1914, 0.25], ["K", "8f", 0.0772, 0.0964, 0.0708], ["Bi", "4e", 0, 0.6492, 0.25], ["Bi", "8f", 0.1367, 0.4016, 0.4723], ["Bi", "8f", 0.2249, 0.1066, 0.7961], ["P", "8f", 0.0712, 0.4186, 0.6172], ["P", "8f", 0.1289, 0.0849, 0.9083], ["P", "8f", 0.2166, 0.3984, 0.3496], ["O", "8f", 0.0015, 0.4492, 0.1179], ["O", "8f", 0.0533, 0.3107, 0.541], ["O", "8f", 0.0799, 0.1206, 0.8176], ["O", "8f", 0.0889, 0.2746, 0.685], ["O", "8f", 0.0927, 0.1046, 0.4231], ["O", "8f", 0.1168, 0.2443, 0.9571], ["O", "8f", 0.1285, 0.4542, 0.3402], ["O", "8f", 0.1463, 0.4483, 0.1296], ["O", "8f", 0.2112, 0.2369, 0.2909], ["O", "8f", 0.219, 0.0681, 0.9152], ["O", "8f", 0.2368, 0.1582, 0.5654], ["O", "8f", 0.2401, 0.0667, 0.1735]], "relaxed_in": "r²SCAN", "starting_structure": "a calculated one from the Materials Project"}, "values": {"filled_shells": {"K 3p": {"electrons_per_atom": 6.0, "centre_eV": -11.59, "lower_mark_eV": -12.0, "upper_mark_eV": -11.3}, "Bi 6s": {"electrons_per_atom": 1.9, "centre_eV": -7.83, "lower_mark_eV": -10.3, "upper_mark_eV": -1.0}, "Bi 6p": {"electrons_per_atom": 1.2, "centre_eV": -4.38, "lower_mark_eV": -7.1, "upper_mark_eV": -1.6}, "P 3p": {"electrons_per_atom": 1.0, "centre_eV": -4.95, "lower_mark_eV": -6.3, "upper_mark_eV": -2.8}, "O 2p": {"electrons_per_atom": 5.0, "centre_eV": -2.77, "lower_mark_eV": -6.3, "upper_mark_eV": -0.6}}, "shares_within_0.3_eV_of_the_valence_band_top_percent": {"O 2p": 88, "Bi 6s": 8, "Bi 6p": 1, "the rest": 2}, "shares_within_0.3_eV_of_the_conduction_band_bottom_percent": {"Bi 6p": 68, "O 2p": 11, "P 3p": 2, "the rest": 19}, "shares_of_the_highest_filled_state_percent": {"O 2p": 88, "Bi 6s": 9, "Bi 6p": 1, "the rest": 2}, "shares_of_the_lowest_empty_state_percent": {"Bi 6p": 71, "O 2p": 10, "P 3p": 1, "the rest": 17}}, "ground_state": {"method": "r²SCAN", "program": "our DFT code", "energy_above_hull_meV_per_atom": 0, "magnetic_order": "none"}, "notes_on_the_results": {"notes": ["The highest energy at which K 3p holds most of the states is −11.25 eV, and the next band begins 0.45 eV above that.", "The remaining notes are on the crystal's structure and ground state.", "The ground state's band edges weren't searched for again with spin–orbit coupling, so its gap with that may be too wide.", "Without spin–orbit coupling, a wide gap in r²SCAN of an oxide of Bi is typically within about 10% of the measured edge of absorption."]}, "run_times": {"this_property": ["Our DFT code, r²SCAN single point with density of states (76 atoms, 4×4×4 k-mesh, 9×9×9 k-mesh for the density of states): 34 min on 16 vCPUs (Intel Xeon)."]}}